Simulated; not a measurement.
{"formula": "Ca3V2O8", "space_group": "C2/m", "property": "barrier to an ion's migration", "of": {"ion": "Ca", "charge": 2, "mechanism": "interstitial", "path": "the easiest"}, "method": {"name": "a search for hops in the learned potential PET-MAD, which gave no path to be calculated in r²SCAN", "program": "UPET 0.3.1 and ASE 3.30", "known_error": "For insulators' own interstitials we have compared only four barriers with measurements, and plain r²SCAN was 0.2 to 0.4 eV too low for F in three fluorites, and 0.06 for Ag in AgBr."}, "notes": ["Within one search, any second potential only recalculates the energies, with no atom moved, and its figures aren't given here.", "The remaining notes are on the crystal's structure and ground state.", "In our tests on thirteen oxides of pentavalent V, the gap in r²SCAN was from 13% narrower than the measured one to 30% wider, and more often wider."], "structure": {"cell": {"a": 9.819, "b": 5.498, "c": 6.838, "beta": 114.37}, "sites": [["Ca", "2a", 0, 0, 0], ["Ca", "4i", 0.1763, 0, 0.5851], ["V", "4i", 0.3943, 0, 0.2079], ["O", "4i", 0.2577, 0, 0.3055], ["O", "4i", 0.3177, 0, 0.9387], ["O", "8j", -0.0013, 0.2407, 0.2947]], "relaxed_in": "r²SCAN", "starting_structure": "a calculated one from the Materials Project"}, "values": {"barrier_eV": null}, "ground_state": {"method": "r²SCAN", "program": "dft", "energy_above_hull_meV_per_atom": 0, "magnetic_order": "none"}, "notes_on_the_results": {"notes": ["No barrier is given, since in the learned potential PET-MAD the atoms round the interstitial rearrange too far for it to be followed from site to site. That rests on structures that the potential relaxed and DFT didn't."]}, "run_times": {"this_property": ["The learned potential PET-MAD, relaxations and nudged elastic bands for an interstitial's hops, unfinished (53 atoms): 1.7 min on 16 vCPUs (Intel Xeon)."]}}